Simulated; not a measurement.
{"formula": "AgZn2Te3", "space_group": "Cc", "property": "electric field gradients and quadrupole couplings", "method": {"name": "r²SCAN+rVV10", "program": "dft", "known_error": "In our tests on 74 crystals, 83 quadrupole couplings of various elements lay typically 10% from the measured ones, and within 25% four times in five, though small ones can be far off."}, "notes": ["The gradients are for atoms at rest. Vzz is the tensor's principal value of largest size. A coupling is the size of eQVzz/h, for the isotope's tabulated quadrupole moment Q (Stone, IAEA, INDC(NDS)-0833, 2021). A site's number counts its element's sites in the structure's order.", "Spin–orbit coupling is left out, which can move the gradients at and beside Te. In our tests it moved some heavy elements' by next to nothing, and Bi's in Bi₂Se₃ by over half."], "caution": "Some of these results are doubtful; see the notes after them.", "structure": {"cell": {"a": 7.536, "b": 13.097, "c": 7.398, "beta": 108.9}, "sites": [["Ag", "4a", 0, 0.0826, 0], ["Zn", "4a", 0.0002, 0.2526, 0.5048], ["Zn", "4a", 0.4982, 0.0833, 0.5038], ["Te", "4a", 0.1161, 0.4182, 0.378], ["Te", "4a", 0.1325, 0.0898, 0.3879], ["Te", "4a", 0.1316, 0.2556, 0.8804]], "relaxed_in": "r²SCAN+rVV10", "starting_structure": "a calculated one from the Alexandria database"}, "values": {"sites": {"Ag": {"Vzz_1e21_V_per_m2": 3.37, "asymmetry": 0.14}, "Zn1": {"Vzz_1e21_V_per_m2": 0.48, "asymmetry": 0.24, "Vzz_axis": "at 56° to its shortest bond (to Te)", "isotope": "67Zn", "quadrupole_coupling_size_MHz": 1.42, "highest_NQR_line_MHz": 0.422}, "Zn2": {"Vzz_1e21_V_per_m2": -0.43, "asymmetry": 0.42, "Vzz_axis": "at 49° to its shortest bond (to Te)", "isotope": "67Zn", "quadrupole_coupling_size_MHz": 1.27, "highest_NQR_line_MHz": 0.369}, "Te1": {"Vzz_1e21_V_per_m2": -6.78, "asymmetry": 0.35}, "Te2": {"Vzz_1e21_V_per_m2": -8.89, "asymmetry": 0.89}, "Te3": {"Vzz_1e21_V_per_m2": -4.34, "asymmetry": 0.43}}}, "ground_state": {"method": "r²SCAN+rVV10", "program": "dft", "energy_above_hull_meV_per_atom": 79, "magnetic_order": "none"}, "notes_on_the_results": {"notes": ["At Zn1, a coarser mesh of k-points changes the gradient by 8%.", "At Zn2, a coarser mesh of k-points changes the gradient by 15%.", "At Ag, Te1, Te2 and Te3, a coarser mesh of k-points may change the gradient by up to a quarter, or by 0.04 × 10²¹ V/m² where it is small.", "Where the asymmetry is near 1, Vzz's sign and axis say little."]}, "run_times": {"this_property": ["r²SCAN+rVV10 single point with electric field gradients, 2 runs (12 atoms): 33 s (288 k-points) and 50 s (576 k-points) on 16 vCPUs (AMD EPYC)."]}}